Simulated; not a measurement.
{"formula": "HfTaV2Ge2", "space_group": "P4mm", "property": "electric field gradients and quadrupole couplings", "method": {"name": "r²SCAN", "program": "dft", "known_error": "In our tests on 74 crystals, none a known magnet or with a U, 83 quadrupole couplings lay typically 10% from the measured ones, but small ones can be far off, and in four salts with nearly degenerate d orbitals Fe's Mössbauer splittings were mostly 1.6 to 3 times too large."}, "notes": ["The gradients are for atoms at rest. Vzz is the tensor's principal value of largest size. A coupling is the size of eQVzz/h, for the isotope's tabulated quadrupole moment Q (Stone, IAEA, INDC(NDS)-0833, 2021). A site's number counts its element's sites in the structure's order.", "Spin–orbit coupling is left out, which can move the gradients at and beside Hf and Ta. In our tests it moved some heavy elements' by next to nothing, and Bi's in Bi₂Se₃ by over half.", "The gradients are those of the magnetic state, whose order, uneven filling of the orbitals or slight distortion can give a site a gradient or an asymmetry that the structure's symmetry forbids. Where it makes a site's atoms differ, the largest is given. An NQR line leaves out the hyperfine field of that order, which would split it."], "caution": "Some of these results are doubtful; see the notes after them.", "values": {"sites": {"Hf": {"Vzz_1e21_V_per_m2": -9.38, "asymmetry": 0.0, "isotope": "177Hf", "quadrupole_coupling_size_MHz": 764, "highest_NQR_line_MHz": 164}, "Ta": {"Vzz_1e21_V_per_m2": -15.6, "asymmetry": 0.0, "isotope": "181Ta", "quadrupole_coupling_size_MHz": 1198, "highest_NQR_line_MHz": 257}, "V": {"Vzz_1e21_V_per_m2": 1.37, "asymmetry": 0.09, "Vzz_axis": "along c", "isotope": "51V", "quadrupole_coupling_size_MHz": 1.72, "highest_NQR_line_MHz": 0.368}, "Ge1": {"Vzz_1e21_V_per_m2": -2.55, "asymmetry": 0.0, "isotope": "73Ge", "quadrupole_coupling_size_MHz": 12.1, "highest_NQR_line_MHz": 2.01}, "Ge2": {"Vzz_1e21_V_per_m2": 0.29, "asymmetry": 0.0, "isotope": "73Ge", "quadrupole_coupling_size_MHz": 1.35, "highest_NQR_line_MHz": 0.226}}}, "structure": {"cell": {"a": 3.631, "c": 7.181}, "sites": [["Hf", "1a", 0, 0, 0], ["Ta", "1b", 0.5, 0.5, 0.2712], ["V", "2c", 0.5, 0, 0.632], ["Ge", "1a", 0, 0, 0.3787], ["Ge", "1b", 0.5, 0.5, 0.887]], "relaxed_in": "r²SCAN", "starting_structure": "a calculated one from the Open Quantum Materials Database"}, "ground_state": {"method": "r²SCAN", "program": "dft", "energy_above_hull_meV_per_atom": 16, "magnetic_order": "antiferromagnetic", "kind_of_order_is_decided_in_this_method": false}, "notes_on_the_results": {"notes": ["By Löwdin's projections, V's d orbitals hold 4.02 electrons, and dxy + dx²−y² − (dxz + dyz)/2 − dz² is +0.12, with z along the axis of Vzz. These counts move charge from anions to cations, so they compare only between sites with like neighbours, and to about 0.03 electron. A positive imbalance makes Vzz more positive, but uneven p orbitals, which aren't counted, often outweigh it.", "At Hf, Ta, Ge1 and Ge2, a coarser mesh of k-points may change the gradient by up to a quarter, or by 0.04 × 10²¹ V/m² where it is small.", "The remaining notes are on the crystal's structure and ground state.", "The magnetic order is undecided, since the lowest states are too close to rank with confidence. Only some starts reach its moments, and DFT often gives such a metal moments that the real one lacks, so this one's may not be real."]}, "run_times": {"this_property": ["r²SCAN single point with electric field gradients, 2 runs (6 atoms, spin-polarised): 1.8 min (1,960 k-points) and 3.1 min (4,096 k-points) on 16 vCPUs (AMD EPYC).", "r²SCAN single point (6 atoms, 968 k-points, spin-polarised): 2.8 min on 4 vCPUs (AMD EPYC).", "Together these used 89 vCPU-minutes."]}}